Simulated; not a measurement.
{"formula": "La5Ge6", "space_group": "Cmmm", "property": "barrier to an atom's migration", "of": {"atom": "Ge", "mechanism": "vacancy", "path": "the easiest"}, "method": {"name": "r²SCAN in a supercell, on paths from nudged elastic bands in the learned potential PET-OMat", "program": "The DFT code, with UPET 0.3.1 and ASE 3.30 for the paths", "known_error": "For vacancies in eight pure metals in our tests, plain r²SCAN missed measured barriers by 0.12 eV on average."}, "notes": ["The barrier is the least energy, above the lowest form of one isolated vacancy, at which the hops that were found join into an endless path. The energy to make the vacancy, its binding to other defects, and zero-point motion are left out.", "The supercell has 99 atoms and repeats every 12.4 Å, with the crystal's lattice held. The vacancy is neutral, since the crystal is a metal.", "The potential's own figures and the size corrections come from structures that the learned potential PET-OMat relaxed and DFT didn't. The potential was trained on PBE.", "Only hops between Ge's own sites were tried, though in an alloy a path through another element's may be lower.", "Each energy has its own size correction, for the strain between the defect and its periodic copies, which the potential finds in a cell of 297 atoms.", "PET-OMat takes no spins as input, and learned mostly from parallel ones.", "An element's sites are numbered in the order in which the structure lists them.", "The search follows a limited number of forms and hops, and can miss a lower path.", "Fixed settings of the search for hops, unless a run says otherwise: BFGS relaxes the defect's forms to 0.015 eV/Å or for 150 steps, whichever comes first. Each hop is first relaxed halfway along, in up to 5 of the roomiest ways past the atoms in between. Only hops that may bear on a barrier, and a few more, get a band, by one of those ways. Another way gets one only if its middle lies below that band's top, so a lower way can be missed. A band starts with 5 to 9 images between its ends, and has springs of 1 eV/Å² and the improved tangent. FIRE moves it to 0.3 eV/Å or for 25 steps, and then, with its top image climbing and looser limits for the others, to 0.04 eV/Å or for 80 steps. A band that passes a resting place is split there. A top image that hasn't settled is then moved on its own, by BFGS. A hop is given up if its ends relax to other places, if over 0.12 eV/Å is left on its top image, or if an atom jumps over 2.2 Å between images. In a larger cell BFGS relaxes each form and saddle to 0.01 eV/Å or for 110 steps, with a saddle kept from moving along its unstable mode, or along its band if none is found. It counts as lost there if its fastest atom's distance to one of its 4 nearest neighbours changes by over 0.3 Å. Any band still running 120 minutes into the search is stopped, and so is any relaxation at 180 minutes.", "Fixed settings of the denser bands in PET-OMat: up to 12 hops that still have no saddle, and may decide the easiest path or the barrier that was asked for, get such bands from two starts, and keep the lower. Those have 7 to 35 images between their ends, whatever number the run has set, and springs of 5 eV/Å². FIRE moves them whole for up to 250 steps, and only then do their top images climb, by BFGS. They are given up 220 minutes into the search, and in this potential the search's other two limits on time are 180 minutes longer than usual.", "Fixed settings of DFT's correction of a hop: it takes up to 10 quasi-Newton steps, which start from the potential's force constants and move no atom over 0.2 Å. They end once the next is predicted to change the energy by under 0.02 eV, or 0.06 after the last that is allowed, and that change is added. A saddle whose first forces reach 0.15 eV/Å (rms) is also tested by a step off it, if any step is left."], "caution": "The crystal's structure or ground state is in some doubt; see the notes after the results.", "values": {"barrier_eV": 0.91, "path_crosses_the_crystal": "along a", "hops_calculated_in_DFT": [{"between": "Ge3 and Ge2", "length_Å": 2.61, "direction": "in the ab plane", "saddle_above_the_lowest_form_eV": 0.91}], "energy_above_the_lowest_form_eV": {"Ge3": 0.0, "Ge2": 0.82}, "neighbours_of_the_moving_atom": {"at_the_limiting_saddle": "3 Ge at 2.75 to 3.16 Å and 4 La at 3.06 to 3.19 Å", "nearest_other_atom_there": "La at 3.97 Å", "nearest_Ge_there_had_they_not_moved": "2.96 to 3.42 Å", "nearest_Ge_when_it_is_on_its_lattice_site": "2 at 2.61 Å"}, "size_correction_in_the_barrier_eV": 0.01, "by_the_learned_potential_alone": {"barrier_eV": 0.74, "energies_along_the_limiting_hop_without_size_correction_eV": [0.0, 0.1, 0.31, 0.53, 0.66, 0.73, 0.71], "limiting_hop_bows_by_Å": 0.1}}, "structure": {"cell": {"a": 4.139, "b": 30.222, "c": 4.603}, "sites": [["La", "2a", 0, 0, 0], ["La", "4i", 0, 0.3874, 0], ["La", "4j", 0, 0.1974, 0.5], ["Ge", "4i", 0, 0.2784, 0], ["Ge", "4j", 0, 0.0938, 0.5], ["Ge", "4j", 0, 0.4587, 0.5]], "relaxed_in": "r²SCAN", "starting_structure": "a calculated one from the Alexandria database"}, "ground_state": {"method": "r²SCAN", "program": "dft", "energy_above_hull_meV_per_atom": 33, "magnetic_order": "ferromagnetic", "kind_of_order_is_decided_in_this_method": false}, "notes_on_the_results": {"notes": ["As the potential relaxes it, without DFT, the vacancy is lowest at Ge3. It is 0.72 eV higher at Ge2 and 1.50 eV higher at Ge1.", "The supercell's net moment is 7.8 μB with the vacancy at rest, and 9.3 at the saddle. Each was started from one pattern of spins, and other states of the spins or orbitals, which weren't searched, could shift the barrier.", "On the potential's vacancy and saddle, r²SCAN found forces of 0.06 eV/Å (rms). Relaxing them in r²SCAN moved atoms by up to 0.13 Å. That took 1 step for the vacancy and 1 step for the saddle.", "Of 20 candidate hops, the potential has a finished band for 18. The search dropped 2 of the 20 beforehand, for lying over about 5 eV halfway or for sliding to another resting place. With no correction for the cell's size, it has the limiting hop's top at 0.73 eV. The lowest hops that this calculation left to the potential are one from Ge3 to Ge3, of 2.49 Å along b, with its top at 0.28 eV; one from Ge3 to Ge3, of 4.14 Å along a, at 0.99 eV; one from Ge1 to Ge1, of 2.69 Å in the ab plane, at 2.10 eV.", "By the potential alone, on structures that it relaxed and with its size corrections, joining hops into one network in the ac plane takes 1.4 eV more than its own easiest path.", "Joining hops into one network in all three directions takes 3.57 eV without a size correction, by a calculation that rests partly on structures which only the potential relaxed.", "In the supercell the potential has 0.73 eV for the saddle that limits its own easiest path, and on the same structures, with no atom moved, a second potential, MACE-MPA-0, has 0.70 eV.", "The remaining notes are on the crystal's structure and ground state.", "The magnetic order is undecided, since the lowest states are too close to rank with confidence. DFT often gives a metal weak moments that the real one lacks, so this one's may not be real."]}, "run_times": {"this_property": ["The learned potential PET-OMat, relaxations and nudged elastic bands for a vacancy's hops, then single points of the smaller cell in MACE-MPA-0 (98 atoms, at least 18 paths, minima and saddles relaxed again with 296 atoms): 43 min on 16 vCPUs (AMD EPYC).", "The learned potential PET-OMat, finite-difference Hessian to precondition DFT's steps, 3 runs (98 atoms): 51 to 64 s each on 4 vCPUs (Intel Xeon), summing to 2.9 min.", "r²SCAN single point, 6 runs (98 atoms, 24 k-points, spin-polarised): 9.3 to 17 min each on 16 vCPUs (AMD EPYC), summing to 73 min.", "Together these used 31 vCPU-hours."]}}